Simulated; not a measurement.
{"formula": "Rb2CrBrCl3", "space_group": "Aea2", "property": "relaxed structure and formation energy", "method": {"name": "r²SCAN+U+rVV10 (U = 1 eV on Cr)", "program": "dft", "known_error": "On oxides and halides with a U in our tests, it missed measured formation enthalpies by 0.03 eV per atom and volumes by 2% on average. Its competing phases and elements may have used any of our builds. Put on one zero, their energies agreed within 0.13 meV per atom in nine of ten, but about one magnetic run in fifty ended in another state."}, "notes": ["A learned potential took the relaxation's first steps, and DFT finished it. No distortion of lower symmetry was looked for, except any that an order of spins or orbitals brings, so the crystal may be unstable against one.", "The hull is built from a list of measured and predicted phases of these elements, in the same method. Most of those were relaxed by a learned potential and then loosely by DFT, which in a few left the potential's cell as it was.", "The energies of the metals with a U, and of O₂, F₂ and Cl₂, each have a shift that is fitted to measured formation enthalpies.", "A label such as Rb1 counts that element's sites, in the structure's order.", "The formation energy is relative to bcc Rb, Cr's fitted energy, solid Br₂ and Cl₂'s fitted energy.", "Our list of phases has no other structure of this formula, so none was compared.", "The relaxed crystal is itself among the listed phases, one from the Materials Project.", "In our tests on five chlorides and bromides, the gap in r²SCAN with a U was up to 1.5 eV too narrow.", "r²SCAN+U+rVV10 can choose the wrong magnetic order, or give one to a crystal that really has none."], "caution": "Some of these results are doubtful; see the notes after them.", "structure": {"cell": {"a": 7.157, "b": 7.157, "c": 16.132}, "sites": [["Rb", "4a", 0, 0, 0], ["Rb", "4a", 0, 0, 0.2749], ["Cr", "4a", 0, 0, 0.6317], ["Br", "4a", 0, 0, 0.7937], ["Cl", "4a", 0, 0, 0.4808], ["Cl", "8b", 0.2358, 0.2358, 0.6339]], "relaxed_in": "r²SCAN+U+rVV10 (U = 1 eV on Cr)", "before_relaxation": {"source": "a calculated one from the Materials Project", "space_group": "Aea2", "cell": {"a": 7.243, "b": 7.241, "c": 16.567}, "sites": [["Rb", "4a", 0, 0, 0], ["Rb", "4a", 0, 0, 0.2755], ["Cr", "4a", 0, 0, 0.6327], ["Br", "4a", 0, 0, 0.7916], ["Cl", "4a", 0, 0, 0.4843], ["Cl", "8b", 0.2398, 0.2415, 0.6344]]}}, "values": {"formation_energy_eV_per_atom": -1.834, "energy_above_hull_meV_per_atom": 2, "band_gap_eV": 1.28, "gap_is_direct": false, "least_direct_gap_eV": 1.32, "density_g_per_cm3": 3.29, "volume_Å3_per_atom": 29.51, "magnetic_order": "ferromagnetic", "kind_of_order_is_decided_in_this_method": false, "net_moment_μB_per_formula_unit": 4.0, "dimensions_of_bonding": 3, "is_polar": true, "nearest_neighbours_Å": {"Cr–Cl": 2.39, "Cr–Br": 2.61, "Rb–Cl": 3.32, "Rb–Br": 3.33}, "neighbours": {"Rb1": "1 Br at 3.33 Å and 8 Cl (4 at 3.33 and 4 at 3.59 Å)", "Rb2": "5 Cl (1 at 3.32 and 4 at 3.41 Å) and 4 Br at 3.59 Å", "Cr": "5 Cl (2 at 2.39, 1 at 2.44 and 2 at 2.67 Å) and 1 Br at 2.61 Å [CrCl₅Br octahedron, uneven bonds]", "Br": "1 Cr at 2.61 Å and 5 Rb (1 at 3.33 and 4 at 3.59 Å)", "Cl1": "1 Cr at 2.44 Å and 5 Rb (1 at 3.32 and 4 at 3.59 Å)", "Cl2": "2 Cr at 2.39 and 2.67 Å (178° apart) and 4 Rb (2 at 3.33 and 2 at 3.41 Å)"}, "lowest_mixture_of_other_formulas": [{"formula": "Rb2CrCl4", "space_group": "Cmce", "share_of_atoms": 0.5, "formation_energy_eV_per_atom": -1.907, "structure_is_from": "the Materials Project"}, {"formula": "Rb2CrBr2Cl2", "space_group": "Cmce", "share_of_atoms": 0.5, "formation_energy_eV_per_atom": -1.765, "structure_is_from": "the Materials Project"}], "energy_above_that_mixture_meV_per_atom": 2}, "measured": ["Measured on Rb2CrCl3Br (phase not stated): density 3.26 g/cm³."], "notes_on_the_results": {"notes": ["Through its 1 Br and 5 Cl, Cr shares corners with 4 Cr (Cr–Cl–Cr 178°). That count leaves out Rb.", "The magnetic order is undecided, since the lowest states are too close to rank with confidence.", "The gap depends on the order: in r²SCAN+U+rVV10 and on the same k-points, another state, with opposed spins and no net moment, has a gap that is 0.05 eV wider.", "Occupations of the d shells' natural orbitals, out of 1 for each spin, with U = 1 eV on Cr: Cr, majority 0.99 × 3, 0.93, 0.34 and minority 0.16, 0.09, 0.05, 0.04 × 2.", "The electrons with a U may settle in several states, and this is the lowest that a search found in this cell.", "The band gap is indirect, from a point near k = (0, 0.33, 1) to a point near k = (0, 0.53, 0.08). At their nearest, the two edges' k-points lie 0.12 Å⁻¹ apart. Both edges of the gap belong to the majority spin. The least direct gap within one spin lies at a point near k = (0, 0.38, 0.95). Here k is in the reciprocal axes of the conventional cell."]}, "run_times": {"relaxation_and_ground_state": ["r²SCAN+U+rVV10 single point, 7 runs (14 atoms, spin-polarised): from 21 s (3×3×3 k-mesh, light settings) to 41 s (48 k-points, light settings) on 4 vCPUs (Intel Xeon), summing to 3.9 min.", "r²SCAN+U+rVV10 single point, 9 runs (spin-polarised, light settings): from 6 s (14 atoms, 36 k-points) to 34 s (28 atoms, 24 k-points) on 16 vCPUs, summing to 2.7 min.", "r²SCAN+U+rVV10 search for the lowest filling of the orbitals, 2 runs (14 atoms, 6 k-points, spin-polarised, light settings): 27 to 40 s each on 4 vCPUs (Intel Xeon).", "r²SCAN+U+rVV10 relaxation, 4 runs (spin-polarised): from 12 s (14 atoms, 36 k-points, 5 steps) to 50 s (14 atoms, 120 k-points, 2 steps) on 16 vCPUs, summing to 1.8 min.", "r²SCAN+U+rVV10 single point with band energies, 3 runs (14 atoms, 120 k-points, spin-polarised): from 19 s (bands at 57 k-points) to 33 s (bands at 21 k-points) on 16 vCPUs, summing to 73 s.", "Together these used 1.9 vCPU-hours."]}}